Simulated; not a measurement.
{"formula": "Sr5Pt19", "space_group": "R-3m", "property": "electric field gradients and quadrupole couplings", "method": {"name": "r²SCAN", "program": "dft", "known_error": "These runs use's own PAW data, which differ from the ground state's."}, "notes": ["The gradients are for atoms at rest. Vzz is the tensor's principal value of largest size. A coupling is the size of eQVzz/h, for the isotope's tabulated quadrupole moment Q (Stone, IAEA, INDC(NDS)-0833, 2021). A site's number counts its element's sites in the structure's order.", "Spin–orbit coupling is left out, which can move the gradients at and beside Pt. In our tests it moved some heavy elements' by next to nothing, and Bi's in Bi₂Se₃ by over half."], "caution": "Some of these results are doubtful; see the notes after them.", "structure": {"cell": {"a": 5.47, "c": 52.758}, "sites": [["Sr", "3a", 0, 0, 0], ["Sr", "6c", 0, 0, 0.079], ["Sr", "6c", 0, 0, 0.1531], ["Pt", "3b", 0, 0, 0.5], ["Pt", "6c", 0, 0, 0.2502], ["Pt", "6c", 0, 0, 0.3331], ["Pt", "6c", 0, 0, 0.4156], ["Pt", "18h", 0.1657, 0.8343, 0.2091], ["Pt", "18h", 0.1665, 0.8335, 0.2921]], "relaxed_in": "r²SCAN", "starting_structure": "a guess, made by putting other elements into another crystal's structure, and relaxing or resizing it with learned potentials"}, "values": {"sites": {"Sr1": {"Vzz_1e21_V_per_m2": 7.09, "asymmetry": 0.0, "isotope": "87Sr", "quadrupole_coupling_size_MHz": 52.3, "highest_NQR_line_MHz": 8.72}, "Sr2": {"Vzz_1e21_V_per_m2": 7.7, "asymmetry": 0.0, "isotope": "87Sr", "quadrupole_coupling_size_MHz": 56.8, "highest_NQR_line_MHz": 9.47}, "Sr3": {"Vzz_1e21_V_per_m2": 0.77, "asymmetry": 0.0, "isotope": "87Sr", "quadrupole_coupling_size_MHz": 5.68, "highest_NQR_line_MHz": 0.947}, "Pt1": {"Vzz_1e21_V_per_m2": -22.8, "asymmetry": 0.0, "Vzz_axis": "along c"}, "Pt2": {"Vzz_1e21_V_per_m2": -14.0, "asymmetry": 0.0, "Vzz_axis": "along c"}, "Pt3": {"Vzz_1e21_V_per_m2": -12.4, "asymmetry": 0.0, "Vzz_axis": "along c"}, "Pt4": {"Vzz_1e21_V_per_m2": -9.84, "asymmetry": 0.0, "Vzz_axis": "along c"}, "Pt5": {"Vzz_1e21_V_per_m2": -18.4, "asymmetry": 0.64, "Vzz_axis": "at 40° to its shortest bond (to Pt)"}, "Pt6": {"Vzz_1e21_V_per_m2": 13.3, "asymmetry": 0.9, "Vzz_axis": "at right angles to c"}}}, "ground_state": {"method": "r²SCAN", "program": "dft", "energy_above_hull_meV_per_atom": 2, "magnetic_order": "none"}, "notes_on_the_results": {"notes": ["By Löwdin's projections in the DFT code, Pt1's d orbitals hold 8.98 electrons, and dxy + dx²−y² − (dxz + dyz)/2 − dz² is +0.21, with z along the axis of Vzz; Pt2's d orbitals hold 9.02 electrons, and dxy + dx²−y² − (dxz + dyz)/2 − dz² is +0.28, with z along the axis of Vzz; Pt5's d orbitals hold 8.98 electrons, and dxy + dx²−y² − (dxz + dyz)/2 − dz² is +0.19, with z along the axis of Vzz. These counts move charge from anions to cations, so they compare only between sites with like neighbours, and to about 0.03 electron. A positive imbalance makes Vzz more positive, but uneven p orbitals, which aren't counted, often outweigh it.", "The gradient at Pt1, Pt2, Pt3, Pt4, Pt5 and Pt6 is what is left of large parts that cancel.", "At Sr1, Sr2 and Sr3, a coarser mesh of k-points may change the gradient by up to a quarter, or by 0.04 × 10²¹ V/m² where it is small.", "We haven't compared a gradient at Pt1, Pt2, Pt3, Pt4, Pt5 and Pt6 with measurement, so the known error doesn't cover it.", "Where the asymmetry is near 1, Vzz's sign and axis say little."]}, "run_times": {"this_property": ["r²SCAN single point with electric field gradients (24 atoms, 432 k-points): 4.3 min on 4 vCPUs (Intel Xeon).", "r²SCAN single point with electric field gradients on a coarser k-mesh as a check (24 atoms, 256 k-points): 1.9 min on 4 vCPUs (Intel Xeon).", "r²SCAN single point (24 atoms, 256 k-points): 56 s on 16 vCPUs (Intel Xeon).", "Together these used 40 vCPU-minutes."]}}